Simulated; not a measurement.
{"formula": "Cu2CdMnS4", "space_group": "I-42m", "property": "Bader charges", "method": {"name": "r²SCAN, with Bader's analysis of the density", "program": "our DFT code", "known_error": "In our tests on over 100 crystals, our DFT code's and VASP's mean charges of an element differed by 0.01 e in the median, and by about 0.3 e at most, in perchlorates, where our DFT code's match a calculation with all the electrons."}, "notes": ["A Bader charge is not an oxidation state: in a salt it's usually smaller, and in an alloy it also counts how the atoms share the space.", "Our own script averages the atoms' charges, and gives any maximum of the density on a bond between two like atoms of a non-metal or metalloid to those atoms.", "Electrons between the atoms, as in an electride, count as an atom's unless the density has a maximum there.", "The remaining notes are on the crystal's structure and ground state.", "Without a U, r²SCAN can turn an insulating sulfide or selenide with moments into a metal, as r²SCAN did GaV₄S₈ in our tests, though most such metals had no gap in HSE06 either.", "r²SCAN can give a metal moments that are too large, or that the real one lacks, and can choose the wrong order."], "caution": "The crystal's structure or ground state is in some doubt; see the notes after the results.", "values": {"mean_charges_e": {"Cu": 0.64, "Cd": 0.93, "Mn": 1.23, "S": -0.86}, "mean_basin_volumes_Å3": {"Cu": 13.3, "Cd": 19.4, "Mn": 12.5, "S": 24.9}}, "structure": {"cell": {"a": 5.445, "c": 10.659}, "sites": [["Cu", "4d", 0, 0.5, 0.25], ["Cd", "2a", 0, 0, 0], ["Mn", "2b", 0, 0, 0.5], ["S", "8i", 0.2304, 0.2304, 0.3634]], "relaxed_in": "r²SCAN", "starting_structure": "a calculated one from the Alexandria database"}, "ground_state": {"method": "r²SCAN", "program": "our DFT code", "energy_above_hull_meV_per_atom": 38, "magnetic_order": "ferrimagnetic"}, "notes_on_the_results": {"notes": ["The remaining notes are on the crystal's structure and ground state.", "The Mn ions lie on a symmetry axis and, by a rough count from the net moment, may have their d level partly filled. Uniform strains that split it led to no clearly lower state, but no run started from a Jahn–Teller distortion that alternates from ion to ion. So r²SCAN could have missed a gap that needs such a distortion, or an order of the orbitals or charges."]}, "run_times": {"this_property": ["Our DFT code, r²SCAN single point with Bader charges (8 atoms, 600 k-points, spin-polarised): 3.6 min on 4 vCPUs (Intel Xeon)."]}}